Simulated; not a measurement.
{"formula": "Ho3Os", "space_group": "Pnma", "property": "plasma frequency and Fermi velocity", "method": {"name": "r²SCAN", "program": "Our DFT code and BoltzTraP2 26.3.1", "known_error": "In our tests on 28 metals, its plasma frequencies missed the measured ones by 13% in the median and were mostly too high, most of all in the magnets Fe and FeSn, at 1.7 and 2.6 times the measured."}, "notes": ["BoltzTraP2 interpolated the bands from 1573 irreducible k-points. The sums over the Fermi surface are at 300 K, without spin–orbit coupling. The plasma frequency is Drude's, unscreened. All electrons are taken to have one mean free path λ, which isn't calculated. Correlations that make electrons heavier are left out.", "The remaining notes are on the crystal's structure and ground state.", "Ho is calculated as trivalent, with its 4f electrons held in the core, so their moment and levels are left out. Its PAW file is pslibrary's, regenerated with an added f projector that was set by agreement with VASP.", "The ground state's values with spin–orbit coupling are our DFT code's without it, plus the changes that VASP finds in r²SCAN, since our DFT code can't add it with our PAW files that hold 4f electrons in the core."], "values": {"plasma_frequency_eV": 2.07, "rms_fermi_velocity_1e5_m_per_s": 2.59, "resistivity_times_mean_free_path_1e-16_ohm_m2": 32.3, "lowest_plasma_frequency_eV": 2.04, "highest_plasma_frequency_eV": 2.09, "resistivity_times_mean_free_path_along_best_axis_1e-16_ohm_m2": 30.3, "resistivity_times_mean_free_path_along_worst_axis_1e-16_ohm_m2": 34.0}, "structure": {"cell": {"a": 7.325, "b": 8.96, "c": 6.284}, "sites": [["Ho", "4c", 0.0417, 0.25, 0.128], ["Ho", "8d", 0.174, 0.0633, 0.6689], ["Os", "4c", 0.384, 0.25, 0.9642]], "relaxed_in": "r²SCAN", "starting_structure": "a calculated one from the Materials Project"}, "ground_state": {"method": "r²SCAN", "program": "our DFT code", "energy_above_hull_meV_per_atom": 0, "magnetic_order_without_4f_moments": "none"}, "notes_on_the_results": {"notes": ["The plasma frequency is 2.09 eV along a, 2.06 along c and 2.04 along b, with a root mean square of 2.07. On their own k-mesh, these sums have 0.63 states per eV and atom at the Fermi level.", "The resistivity times λ is 30.3 × 10⁻¹⁶ Ω m² along c, 32.8 along b and 34.0 along a, with a harmonic mean of 32.3."]}, "run_times": {"this_property": ["Our DFT code, r²SCAN single point with band energies, 10 runs (16 atoms, 120 k-points): from 18 s (bands at 42 k-points) to 69 s (bands at 786 k-points) on 16 vCPUs (AMD EPYC), summing to 7.1 min.", "BoltzTraP2, band interpolation and Boltzmann transport, 5 runs (16 atoms): from 2 s (12 bands, 240 irreducible k-points) to 12 s (12 bands, 1,573 irreducible k-points) on 4 vCPUs (AMD EPYC), summing to 24 s.", "Together these used 1.9 vCPU-hours."]}}